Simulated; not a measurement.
{"formula": "YCuAu", "space_group": "P-6m2", "property": "electric field gradients and quadrupole couplings", "method": {"name": "r²SCAN", "program": "dft", "known_error": "These runs use's own PAW data, which differ from the ground state's."}, "notes": ["The gradients are for atoms at rest. Vzz is the tensor's principal value of largest size. A coupling is the size of eQVzz/h, for the isotope's tabulated quadrupole moment Q (Stone, IAEA, INDC(NDS)-0833, 2021).", "Spin–orbit coupling is left out, which can move the gradients at and beside Au. In our tests it moved some heavy elements' by next to nothing, and Bi's in Bi₂Se₃ by over half."], "caution": "Some of these results are doubtful; see the notes after them.", "structure": {"cell": {"a": 4.414, "c": 3.554}, "sites": [["Y", "1a", 0, 0, 0], ["Cu", "1d", "1/3", "2/3", 0.5], ["Au", "1f", "2/3", "1/3", 0.5]], "relaxed_in": "r²SCAN", "starting_structure": "a calculated one from the Alexandria database"}, "values": {"sites": {"Y": {"Vzz_1e21_V_per_m2": -2.69, "asymmetry": 0.0}, "Cu": {"Vzz_1e21_V_per_m2": 7.35, "asymmetry": 0.0, "isotope": "63Cu", "quadrupole_coupling_size_MHz": 39.1, "highest_NQR_line_MHz": 19.6}, "Au": {"Vzz_1e21_V_per_m2": 32.6, "asymmetry": 0.0, "Vzz_axis": "along c", "isotope": "197Au", "quadrupole_coupling_size_MHz": 431, "highest_NQR_line_MHz": 216}}}, "ground_state": {"method": "r²SCAN", "program": "dft", "energy_above_hull_meV_per_atom": 53, "magnetic_order": "none"}, "notes_on_the_results": {"notes": ["By Löwdin's projections in the DFT code, Au's d orbitals hold 9.64 electrons, and dxy + dx²−y² − (dxz + dyz)/2 − dz² is −0.03, with z along the axis of Vzz. These counts move charge from anions to cations, so they compare only between sites with like neighbours, and to about 0.03 electron. A positive imbalance makes Vzz more positive, but uneven p orbitals, which aren't counted, often outweigh it.", "The gradient at Au is less sure than the known error says. Those of linear gold(I) were 11 to 38% too small, and those of square-planar gold(III) up to 1.9 mm/s off, most of all where the measured one is near zero.", "At Y and Cu, a coarser mesh of k-points may change the gradient by up to a quarter, or by 0.04 × 10²¹ V/m² where it is small."]}, "run_times": {"this_property": ["r²SCAN single point with electric field gradients (3 atoms, 19,375 k-points): 2.8 min on 4 vCPUs (Intel Xeon).", "r²SCAN single point with electric field gradients on a coarser k-mesh as a check (3 atoms, 8,303 k-points): 48 s on 4 vCPUs (Intel Xeon).", "r²SCAN single point (3 atoms, 4,275 k-points): 21 s on 4 vCPUs (AMD EPYC).", "Together these used 16 vCPU-minutes."]}}